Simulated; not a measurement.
{"formula": "SrScPt2Cu", "space_group": "I-4m2", "property": "electric field gradients and quadrupole couplings", "method": {"name": "r²SCAN", "program": "dft", "known_error": "These runs use's own PAW data, which differ from the ground state's."}, "notes": ["The gradients are for atoms at rest. Vzz is the tensor's principal value of largest size. A coupling is the size of eQVzz/h, for the isotope's tabulated quadrupole moment Q (Stone, IAEA, INDC(NDS)-0833, 2021).", "Spin–orbit coupling is left out, which can move the gradients at and beside Pt. In our tests it moved some heavy elements' by next to nothing, and Bi's in Bi₂Se₃ by over half.", "We haven't compared a gradient at Pt with measurement, so the known error doesn't cover it."], "caution": "Some of these results are doubtful; see the notes after them.", "structure": {"cell": {"a": 4.139, "c": 12.016}, "sites": [["Sr", "2a", 0, 0, 0], ["Sc", "2c", 0, 0.5, 0.25], ["Pt", "4e", 0, 0, 0.3881], ["Cu", "2d", 0, 0.5, 0.75]], "relaxed_in": "r²SCAN", "starting_structure": "a calculated one from the Alexandria database"}, "values": {"sites": {"Sr": {"Vzz_1e21_V_per_m2": 5.5, "asymmetry": 0.0, "isotope": "87Sr", "quadrupole_coupling_size_MHz": 40.6, "highest_NQR_line_MHz": 6.76}, "Sc": {"Vzz_1e21_V_per_m2": 2.01, "asymmetry": 0.0, "isotope": "45Sc", "quadrupole_coupling_size_MHz": 10.7, "highest_NQR_line_MHz": 2.29}, "Pt": {"Vzz_1e21_V_per_m2": 26.6, "asymmetry": 0.48, "Vzz_axis": "at right angles to c"}, "Cu": {"Vzz_1e21_V_per_m2": -1.39, "asymmetry": 0.0, "isotope": "63Cu", "quadrupole_coupling_size_MHz": 7.4, "highest_NQR_line_MHz": 3.7}}}, "ground_state": {"method": "r²SCAN", "program": "dft", "energy_above_hull_meV_per_atom": 63, "magnetic_order": "none"}, "notes_on_the_results": {"notes": ["By Löwdin's projections in the DFT code, Pt's d orbitals hold 9.14 electrons, and dxy + dx²−y² − (dxz + dyz)/2 − dz² is +0.02, with z along the axis of Vzz. These counts move charge from anions to cations, so they compare only between sites with like neighbours, and to about 0.03 electron. A positive imbalance makes Vzz more positive, but uneven p orbitals, which aren't counted, often outweigh it.", "The gradient at Pt is what is left of large parts that cancel.", "At Sr, Sc and Cu, a coarser mesh of k-points may change the gradient by up to a quarter, or by 0.04 × 10²¹ V/m² where it is small."]}, "run_times": {"this_property": ["r²SCAN single point with electric field gradients (5 atoms, 4,000 k-points): 50 s on 4 vCPUs (Intel Xeon).", "r²SCAN single point with electric field gradients on a coarser k-mesh as a check (5 atoms, 1,944 k-points): 27 s on 4 vCPUs (Intel Xeon).", "r²SCAN single point (5 atoms, 864 k-points): 20 s on 4 vCPUs (AMD EPYC).", "Together these used 6.5 vCPU-minutes."]}}